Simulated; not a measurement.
{"title": "Next cycle's ligand exchange, on α-cristobalite SiO₂(101) with 4.9 single silanols per nm²: first SiCl₄ binds at O–H and loses Cl as HCl; then H₂O replaces the grafted group's Cl with OH, releasing HCl (three times); and in this step SiH₃(NiPr₂) binds at the grafted group's O–H and loses NiPr₂ as HNiPr₂", "sort": "next cycle's ligand exchange", "process": "Steps of this sort occur in a precursor's half-cycle of atomic layer deposition. These molecules and this surface are one of many combinations that were calculated for comparison, and need not be a working process.", "equation": "Si–O–H* + SiH₃(NiPr₂) → Si–O–SiH₃* + HNiPr₂", "notation": "A star marks what is bound to the surface. The atoms before a grafted atom count the surface's hydrogens that its ligands have taken, and it may be bonded to more. NiPr₂ is diisopropylamido.", "surface": "α-cristobalite SiO₂(101) with 4.9 single silanols per nm², carrying the product of O–H* + SiCl₄ → O–SiCl₃* + HCl, and then of O–SiCl₃* + H₂O → O–SiCl₂(OH)* + HCl, and then of O–SiCl₂(OH)* + H₂O → O–SiCl(OH)₂* + HCl, and then of O–SiCl(OH)₂* + H₂O → O–Si(OH)₃* + HCl. Its Si atom is bonded to one O of the face's own", "molecules": ["SiCl₄, silicon tetrachloride", "H₂O, water", "SiH₃(NiPr₂), (diisopropylamino)silane (DIPAS)", "HNiPr₂, diisopropylamine"], "series": [{"series": "on α-cristobalite SiO₂(101) with 4.9 single silanols per nm², at a grafted M–OH: SiH₃(NiPr₂) binds at O–H and loses NiPr₂ as HNiPr₂", "what_changes": "the hydroxide or amide that is grafted beneath", "here": "Si(OH)₃"}], "method": {"slab": "The slab was cut from the bulk crystal, with two sheets of tetrahedra. Its lowest layers are held at the bulk's places, and their cut bonds are capped with H. Its top was annealed with the learned potential PET-MAD-S 1.6, and r²SCAN+rVV10 then chose among several forms. The cell has r²SCAN+rVV10's own lattice constants. For this record DFT relaxed all but the 40 held atoms of the slab's 118 (Si₃₃H₁₈O₆₇), in a periodic cell of 12.86 by 12.86 Å at 99° (1.63 nm²) that is 27.5 Å high. Any DFT that went into making the slab beforehand, as for its lattice constants, was done in our DFT code, another plane-wave PAW code.", "dft": "Plane-wave PAW DFT in VASP 6.6.1, with a cutoff of 500 eV, the Γ point alone, Gaussian smearing of 0.01 eV and a dipole correction. Each gas is one molecule in a box, at the same cutoff. The PAW datasets are VASP's C_GW_new, H_GW, N_GW_new, O_GW_new and Si, whose projectors are applied in real space on slabs. Structures were converged on r²SCAN+rVV10's own forces, to 0.03 eV/Å unless a doubt says otherwise, by our optimiser, in which a learned potential only chooses the next point. Each energy is then a single point from a fresh start, with its total moment held at a whole number. Where a closed shell on a slab had orbitals that polarise easily, or a narrow gap, a start with opposed moments was tried too, and a triplet if that won, if the gap was narrow or, in r²SCAN+rVV10, if one atom had filled and empty levels close together. A molecule with a small gap was tried at other total moments. Other methods began from r²SCAN+rVV10's moments, and on a slab kept an open shell's total. The lowest state is given, and that search can miss a lower one. The values in HSE06-D3(BJ), rev-vdW-DF2 and RPBE are such single points on r²SCAN+rVV10's structures, and not those methods' own minima or saddles. RPBE has no dispersion term, so can put a state that dispersion binds, as it does a large adsorbed molecule, far too high. Short launches in RPBE start each run, seed its spins, and print the charges of r²SCAN+rVV10's orbitals, which they then hold still. Their energies and forces, of which VASP can warn, aren't used.", "search": "Paths were searched with the potential PET-MAD (PET-MAD-S 1.6, learned from r²SCAN without spin), with D3(BJ) added. From 6 choices of reacting atoms it relaxed 208 poses with the bonds half made, tried to climb from 32 of them to saddles, and drove the bonds from 20 other starts, and found 36 paths, repeats included. The choices were of these sorts: at an OH bonded to one Si, with that group's own hydrogen; at an OH bonded to one Si, whose proton is passed on by an OH bonded to one Si. A second learned potential made 184 further searches for saddles and relaxed 200 poses of the adsorbed gas. 9 of the lowest paths were then tried in DFT. The record gives one that runs downhill from the gas if there is one, and otherwise the lowest, preferring those without side reactions. Each saddle has a negative curvature in DFT, and was followed down on both sides. A lower path, or another reaction altogether, may exist. Any barrier between the gas and the path's start wasn't searched for in DFT.", "clusters": "A value “on a cluster” is the slab's in HSE06-D3(BJ), plus the named method's less HSE06-D3(BJ)'s on C6H25NO2Si3, which is cut from each structure around the reacting atoms, with H on its 6 cut bonds. A gas is its own cluster. Those runs are PySCF's, all-electron and scalar-relativistic (X2C), with density fitting and no counterpoise correction. The functionals are in x2c-TZVPPall with added diffuse functions, and the VV10 and rVV10 terms are evaluated on densities that were converged without them. Whatever the cluster leaves out, such as most of a molecule's binding by dispersion, stays the hybrid's. As a test of the cut, the change from r²SCAN+rVV10 to HSE06-D3(BJ) in the reaction energy differs by 0.03 eV between cluster and slab, or 5% of that value. In six other cases, ωB97M-V's values on a cluster lay a mean 0.07 eV (6%) from its values on the whole slab in our DFT code, mostly binding more, and 0.19 eV (25%) for one adsorption.", "zero_point_terms": "They are harmonic, from the vibrations of 15 atoms at and around the reacting bonds, with all the others held. Each is for r²SCAN+rVV10's own states, and needn't suit a method whose value is between others. None is given for a value whose free molecule isn't wholly among those atoms. DFT's are from central differences of 0.03 Å, which soften the turning of an X–H, so that a free H₂'s or HF's reads up to about 200i cm⁻¹. "}, "known_errors": ["This sort of step missed our check against measurements. Against 4 measured apparent activation energies, of silanes with silica's OH and of water with Al–CH₃, with zero-point terms added, r²SCAN+rVV10 was off by 0.27 eV on average (31% of their mean size), and too low in 2. On the same structures the error was 0.26 eV (30%) in HSE06-D3(BJ), 0.28 eV (33%) in rev-vdW-DF2, 0.48 eV (56%) in RPBE. Of 5 differences over 0.3 eV between those cases, r²SCAN+rVV10 had the right sign in 3, and was off by 0.45 eV (55%) on average. One reference was measured in supercritical CO₂, and one is our slope through two measured rates. No barrier of a metal precursor, or on a nitride, was checked. As a rough test of energies, one molecule's ligand exchanges in r²SCAN+rVV10 released this share of a whole cycle's measured heat, which includes the film's condensation: 72% for Al₂O₃. These checks, and any counts of repeated searches, are from calculations in our DFT code, another code. On our DFT code's structures for 81 cases, VASP's barriers and energies differed from that code's by a mean 0.016 eV in r²SCAN+rVV10 (1.4% of their mean size), by 0.009 eV or less in HSE06-D3(BJ) and RPBE (under 1%), and by 0.031 eV in rev-vdW-DF2 (3%). In the 38 quickest of 64 cases that were repeated whole, r²SCAN+rVV10's values differed by a median 0.013 eV (1%). But three of those searches ended with another path or site, and had values up to fourfold, or 1.5 eV, apart.", "In 97 random steps of this kind, searched with one potential, a second search with twice the tries found a path more than 0.1 eV lower, or one with no barrier, in 16, where barriers averaged 0.9 eV. Three slower ones hadn't ended, and neither search can find a mechanism that wasn't among its routes.", "In our DFT code, a finer k-mesh moved barriers and reaction energies by under 0.01 eV on average (under 1%), and by 0.17 eV at most.", "Energies are electronic ones, extrapolated to no smearing, with no zero-point, thermal or entropy terms and no spin–orbit coupling. They hold for this slab and coverage, and the slab's size wasn't varied for this case."], "doubts": ["Some of these results are doubtful; see the notes after them."], "reacting_bonds": {"site_and_mechanism": "at an OH bonded to one Si, whose proton is passed on by an OH bonded to one Si", "bonds_to_form": ["H107–N126", "Si119–O111", "H113–O103"], "bonds_to_break": ["O103–H107", "O111–H113"], "bonds_free_to_break_or_stay": ["Si119–N126"]}, "outcome": "One saddle was found on the path.", "values": [{"quantity": "barrier, for a part of the step", "definition": "The energy of the saddle less that of the adsorbed complex. The path itself starts 0.22 eV above the latter, and no barrier between those two was calculated.", "eV": {"r²SCAN+rVV10": 0.4, "HSE06-D3(BJ)": 0.42, "rev-vdW-DF2": 0.35, "RPBE": 0.21, "ωB97M-V on a cluster": 0.43}, "agreement": "The slab's 3 methods with dispersion span 0.07 eV, or 18% of r²SCAN+rVV10's value.", "zero_point_term_to_add_eV": {"r²SCAN+rVV10": 0.07}}, {"quantity": "saddle's energy from the gas, for a part of the step", "definition": "The energy of the saddle less that of the reactants apart. It's negative where the saddle lies below the gas's level.", "eV": {"r²SCAN+rVV10": -0.5, "HSE06-D3(BJ)": -0.47, "rev-vdW-DF2": -0.51, "RPBE": 0.54, "ωB97M-V on a cluster": -0.46}, "agreement": "The slab's 3 methods with dispersion agree on the sign, and span 0.04 eV, or 8% of r²SCAN+rVV10's value. RPBE, without dispersion, has the opposite sign to r²SCAN+rVV10."}, {"quantity": "reverse barrier, for a part of the step", "definition": "The energy of the saddle less that of the path's end.", "eV": {"r²SCAN+rVV10": 0.19, "HSE06-D3(BJ)": 0.21, "rev-vdW-DF2": 0.11, "RPBE": 0.26, "ωB97M-V on a cluster": 0.22}, "agreement": "The slab's 3 methods with dispersion span 0.10 eV, or 53% of r²SCAN+rVV10's value.", "zero_point_term_to_add_eV": {"r²SCAN+rVV10": -0.03}}, {"quantity": "largest rise", "definition": "Each method's own largest rise from one state to a later one, between the reactants and the products, among the states that it calculated. In r²SCAN+rVV10 it's from the adsorbed complex to the saddle.", "eV": {"r²SCAN+rVV10": 0.4, "HSE06-D3(BJ)": 0.42, "rev-vdW-DF2": 0.35, "RPBE": 0.54, "ωB97M-V on a cluster": 0.43}, "agreement": "The slab's 3 methods with dispersion span 0.07 eV, or 18% of r²SCAN+rVV10's value.", "zero_point_term_to_add_eV": {"r²SCAN+rVV10": 0.07}}, {"quantity": "adsorption energy", "definition": "The energy of the adsorbed complex less that of the reactants apart. It's negative where the gas binds, before it reacts. Only places near the reacting sites were searched.", "eV": {"r²SCAN+rVV10": -0.89, "HSE06-D3(BJ)": -0.89, "rev-vdW-DF2": -0.87, "RPBE": 0.32, "ωB97M-V on a cluster": -0.9}, "agreement": "The slab's 3 methods with dispersion agree on the sign, and span 0.02 eV, or 2% of r²SCAN+rVV10's value. RPBE, without dispersion, has the opposite sign to r²SCAN+rVV10."}, {"quantity": "reaction energy", "definition": "The energy of the products apart less that of the reactants apart. It's negative where the step releases energy. The surface after was relaxed from this path's end, and may not be in its lowest form.", "eV": {"r²SCAN+rVV10": -0.63, "HSE06-D3(BJ)": -0.63, "rev-vdW-DF2": -0.6, "RPBE": -0.67, "ωB97M-V on a cluster": -0.65}, "agreement": "The slab's 3 methods with dispersion agree on the sign, and span 0.03 eV, or 5% of r²SCAN+rVV10's value. RPBE, without dispersion, has the same sign as r²SCAN+rVV10."}, {"quantity": "reaction energy to the lowest product found", "definition": "The same equation's energy, to the lowest product of a separate search over sites and conformers, which a learned potential proposed and DFT relaxed. No path to that product was calculated. This case's series take this value. Its route or site, before it relaxed: at an OH bonded to one Si, with that group's own hydrogen. In it O117 is bonded to Si110 and Si119; Si119 is bonded to H120, H121, H122 and O117.", "eV": {"r²SCAN+rVV10": -0.79, "HSE06-D3(BJ)": -0.8, "rev-vdW-DF2": -0.75, "RPBE": -0.71}, "agreement": "The slab's 3 methods with dispersion agree on the sign, and span 0.05 eV, or 6% of r²SCAN+rVV10's value. RPBE, without dispersion, has the same sign as r²SCAN+rVV10."}, {"quantity": "reaction energy before anything leaves", "definition": "The energy of the path's end less that of the reactants apart.", "eV": {"r²SCAN+rVV10": -0.69, "HSE06-D3(BJ)": -0.68, "rev-vdW-DF2": -0.62, "RPBE": 0.28, "ωB97M-V on a cluster": -0.68}, "agreement": "The slab's 3 methods with dispersion agree on the sign, and span 0.07 eV, or 10% of r²SCAN+rVV10's value. RPBE, without dispersion, has the opposite sign to r²SCAN+rVV10."}, {"quantity": "desorption energy of what leaves", "definition": "The energy of the products apart less that of the path's end. It includes the surface's relaxation afterwards, and no barrier to it was searched for.", "eV": {"r²SCAN+rVV10": 0.06, "HSE06-D3(BJ)": 0.05, "rev-vdW-DF2": 0.02, "RPBE": -0.95, "ωB97M-V on a cluster": 0.03}, "agreement": "The slab's 3 methods with dispersion agree on the sign, and span 0.04 eV. RPBE, without dispersion, has the opposite sign to r²SCAN+rVV10."}], "notes": ["Where two minima follow each other on the path, the saddle between them wasn't located. They can differ in conformation or in bonding.", "No rate is given, since the barrier or the vibrations that were calculated don't support one.", "HSE06-D3(BJ)'s exact exchange is on VASP's coarser grid (PRECFOCK = Fast). "], "states": {"about": "All of these are r²SCAN+rVV10's, unless a key names another method. An atom's number is its place in the cell, and a bonded neighbour is any atom within about 1.3 times the sum of the covalent radii, which at a saddle can be a mere contact. Energies count from the surface before the step, with any arriving gas far away. An imaginary wavenumber is from DFT's curvature along a direction that the optimiser's model gave, so its size is roughly a lower limit. Stiff vibrations are the harmonic ones above 1300 cm⁻¹, of the atoms around the reacting bonds alone. A slab's gap and edges are those of the whole thin slab at its k-points, surface states and underside included, so they aren't the material's own. Where a molecule has no bound empty level, its LUMO is a state of its box. The dipole is the whole cell's, and is positive where its positive end is on top. Bader's charges are from VASP's smooth valence density, in basins that critic2 found, and in tests lay up to 0.23 e from those of our DFT code (about 6% of Si's, and 10% of H's). ", "in_order": [{"state": "the surface before the step", "is": "a minimum", "lengths_Å": {"H113–O103": 1.92, "O103–H107": 0.97, "O111–H113": 0.97}, "stiff_vibrations_per_cm": [3553, 3760], "bonded_neighbours_Å": {"O103": "H107 0.97, Si81 1.63", "H107": "O103 0.97", "O111": "H113 0.97, Si110 1.64", "H113": "O111 0.97"}, "bader_charges_e": {"O103": -1.49, "H107": 0.7, "O111": -1.49, "H113": 0.68}, "gap_eV": {"r²SCAN+rVV10": 6.56, "HSE06-D3(BJ)": 7.65}, "band_edges_from_the_vacuum_eV": {"r²SCAN+rVV10": {"highest_filled": -7.95, "lowest_empty": -1.39}, "HSE06-D3(BJ)": {"highest_filled": -8.9, "lowest_empty": -1.25}}, "dipole_e_Å": 0.06}, {"state": "the arriving gas", "is": "a molecule of SiC₆H₁₇N", "lengths_Å": {"Si119–N126": 1.72}, "stiff_vibrations_per_cm": [1367, 1401, 2144, 2209, 2221, 2992, 3025], "bonded_neighbours_Å": {"Si119": "H121 1.48, H122 1.48, H120 1.49, N126 1.72", "N126": "C124 1.47, C127 1.47, Si119 1.72"}, "bader_charges_e": {"Si119": 2.74, "N126": -1.56}, "homo_lumo_gap_eV": {"r²SCAN+rVV10": 4.94, "HSE06-D3(BJ)": 5.33}}, {"state": "the adsorbed complex", "is": "a minimum off the path, the lowest that was found with the gas whole, which may lie at another site", "energy_eV": -0.89, "lengths_Å": {"Si119–N126": 1.76, "N126–H112": 1.63, "Si119–H112": 2.64}, "bonded_neighbours_Å": {"H112": "O104 1.04", "Si119": "H121 1.47, H122 1.48, H120 1.49, N126 1.76", "N126": "C124 1.50, C127 1.50, Si119 1.76"}, "bader_charges_e": {"H112": 0.66, "Si119": 2.69, "N126": -1.48, "sum over the atoms from the gas": 0.1}, "gap_eV": {"r²SCAN+rVV10": 4.83, "HSE06-D3(BJ)": 5.66}, "dipole_e_Å": 0.17}, {"state": "the path's start", "is": "a minimum", "energy_eV": -0.67, "lengths_Å": {"H107–N126": 1.62, "Si119–O111": 4.08, "H113–O103": 1.77, "O103–H107": 1.03, "O111–H113": 0.99, "Si119–N126": 1.78}}, {"state": "intermediate 1", "is": "a minimum", "energy_eV": -0.5, "lengths_Å": {"H107–N126": 1.05, "Si119–O111": 2.69, "H113–O103": 1.07, "O103–H107": 1.67, "O111–H113": 1.42, "Si119–N126": 1.85}}, {"state": "the saddle", "is": "a saddle", "energy_eV": -0.5, "lengths_Å": {"H107–N126": 1.04, "Si119–O111": 2.43, "H113–O103": 1.04, "O103–H107": 1.71, "O111–H113": 1.5, "Si119–N126": 1.86}, "angles_deg": {"O103–H107–N126": 175, "Si119–N126–H107": 108, "H113–O111–Si119": 103, "N126–Si119–O111": 81, "H107–O103–H113": 75, "O111–H113–O103": 166}, "bonded_neighbours_Å": {"O103": "H113 1.04, Si81 1.61", "H107": "N126 1.04", "O111": "Si110 1.61", "H113": "O103 1.04", "Si119": "H121 1.47, H120 1.47, H122 1.50, N126 1.86", "N126": "H107 1.04, C124 1.52, C127 1.54, Si119 1.86"}, "bader_charges_e": {"O103": -1.53, "H107": 0.55, "O111": -1.53, "H113": 0.69, "Si119": 2.69, "N126": -1.39}, "gap_eV": {"r²SCAN+rVV10": 5.88, "HSE06-D3(BJ)": 6.67}, "dipole_e_Å": 0.66}, {"state": "the path's end", "is": "a minimum", "energy_eV": -0.69, "lengths_Å": {"H107–N126": 1.03, "Si119–O111": 1.82, "H113–O103": 0.99, "O103–H107": 1.86, "O111–H113": 1.72, "Si119–N126": 1.95}, "bonded_neighbours_Å": {"O103": "H113 0.99, Si81 1.62", "H107": "N126 1.03", "O111": "Si110 1.62, Si119 1.82", "H113": "O103 0.99", "Si119": "H120 1.49, H121 1.51, H122 1.53, O111 1.82, N126 1.95", "N126": "H107 1.03, C124 1.50, C127 1.53, Si119 1.95"}, "bader_charges_e": {"O103": -1.5, "H107": 0.51, "O111": -1.61, "H113": 0.69, "Si119": 2.8, "N126": -1.32}, "gap_eV": {"r²SCAN+rVV10": 4.94, "HSE06-D3(BJ)": 5.64}, "dipole_e_Å": 0.34}, {"state": "the surface after the step", "is": "a minimum", "lengths_Å": {"Si119–O111": 1.64, "H113–O103": 0.96, "O111–H113": 4.26}, "stiff_vibrations_per_cm": [2172, 2238, 2253, 3785], "bonded_neighbours_Å": {"O103": "H113 0.96, Si81 1.61", "O111": "Si110 1.61, Si119 1.64", "H113": "O103 0.96", "Si119": "H122 1.48, H120 1.48, H121 1.49, O111 1.64"}, "bader_charges_e": {"O103": -1.5, "O111": -1.63, "H113": 0.7, "Si119": 2.78}, "gap_eV": {"r²SCAN+rVV10": 6.24, "HSE06-D3(BJ)": 7.2}, "band_edges_from_the_vacuum_eV": {"r²SCAN+rVV10": {"highest_filled": -7.92, "lowest_empty": -1.68}, "HSE06-D3(BJ)": {"highest_filled": -8.69, "lowest_empty": -1.5}}, "dipole_e_Å": -0.2}, {"state": "the leaving gas", "is": "a molecule of C₆H₁₅N", "lengths_Å": {"H107–N126": 1.02}, "stiff_vibrations_per_cm": [1301, 1329, 1340, 1487, 2899, 3009, 3439], "bonded_neighbours_Å": {"H107": "N126 1.02", "N126": "H107 1.02, C124 1.46, C127 1.46"}, "bader_charges_e": {"H107": 0.39, "N126": -1.16}, "homo_lumo_gap_eV": {"r²SCAN+rVV10": 4.99, "HSE06-D3(BJ)": 5.42}}]}, "structures": {"about": "Positions in Å of the reacting groups and the atoms that hold them, with the vacuum along +z. The slab is periodic in its plane, so two bonded atoms may be printed a cell apart. The minima and saddles are r²SCAN+rVV10's.", "the path's start": "Si81 5.12 12.35 12.82; O103 4.80 11.80 14.31; H107 5.41 11.97 15.13; Si110 1.08 11.87 15.27; O111 2.44 12.78 15.32; H113 3.26 12.39 14.94; Si119 6.11 14.08 16.55; H120 4.77 14.56 16.97; H121 6.39 14.58 15.18; H122 7.15 14.61 17.47; C123 8.31 12.26 15.56; C124 7.42 11.69 16.66; C125 7.40 10.17 16.52; N126 6.06 12.30 16.58; C127 5.03 11.80 17.55; C128 4.40 10.45 17.21; C129 5.51 11.83 19.00; H130 7.93 12.01 14.57; H131 8.43 13.35 15.61; H132 9.32 11.83 15.65; H133 7.87 11.95 17.63; H134 6.80 9.88 15.65; H135 6.99 9.68 17.40; H136 8.41 9.80 16.37; H137 4.21 12.53 17.46; H138 5.00 9.60 17.53; H139 4.22 10.34 16.14; H140 3.44 10.39 17.72; H141 5.89 12.82 19.28; H142 4.68 11.59 19.67; H143 6.31 11.10 19.17", "the saddle": "Si81 5.09 12.40 12.76; O103 4.66 11.82 14.21; H107 4.86 12.23 15.86; Si110 1.22 11.90 15.29; O111 2.58 12.76 15.28; H113 3.73 12.17 14.52; Si119 3.66 13.85 17.17; H120 2.40 13.37 17.74; H121 3.67 14.87 16.11; H122 4.37 14.48 18.32; C123 6.61 14.15 16.31; C124 6.32 12.89 17.12; C125 7.30 11.79 16.73; N126 4.88 12.47 16.88; C127 4.37 11.21 17.60; C128 4.72 9.92 16.88; C129 4.75 11.22 19.06; H130 6.46 13.97 15.24; H131 6.00 15.00 16.62; H132 7.66 14.42 16.45; H133 6.40 13.11 18.19; H134 7.12 11.45 15.71; H135 7.26 10.93 17.40; H136 8.31 12.20 16.77; H137 3.28 11.31 17.52; H138 5.76 9.61 17.03; H139 4.53 9.98 15.81; H140 4.08 9.13 17.28; H141 4.47 12.16 19.56; H142 4.23 10.41 19.56; H143 5.83 11.06 19.21", "the path's end": "Si81 5.08 12.35 12.77; O103 4.76 11.70 14.22; H107 4.87 11.98 16.06; Si110 1.15 11.77 15.34; O111 2.61 12.38 15.65; H113 3.85 11.89 14.56; Si119 3.15 13.44 17.03; H120 1.92 13.09 17.80; H121 3.12 14.65 16.13; H122 3.82 14.19 18.18; C123 6.22 14.14 16.51; C124 6.00 12.94 17.43; C125 7.20 12.00 17.34; N126 4.71 12.28 17.03; C127 4.29 11.01 17.78; C128 4.87 9.75 17.16; C129 4.53 11.14 19.27; H130 6.30 13.82 15.47; H131 5.41 14.87 16.60; H132 7.15 14.64 16.78; H133 5.86 13.29 18.46; H134 7.27 11.57 16.34; H135 7.16 11.19 18.06; H136 8.11 12.58 17.52; H137 3.21 10.96 17.62; H138 5.94 9.64 17.33; H139 4.68 9.72 16.08; H140 4.37 8.88 17.60; H141 4.09 12.06 19.67; H142 4.05 10.30 19.77; H143 5.59 11.12 19.53"}, "notes_on_the_results": {"doubts": ["O103–H107 and O111–H113 parted between the path's start and intermediate 1, where no saddle was located, so the saddles given are those of other parts of the step.", "Another proposed path, which might be lower, came to nothing in DFT. The path has a hump, at which no saddle was found.", "At the path's end what is to leave is still bonded to an overfull atom (Si119–N126). No sound way on from there was found, so a higher saddle may follow."]}, "run_times": ["search for the lowest product with the learned potential PET-MAD and D3(BJ), 5 runs (117 to 143 atoms): 488 to 828 s each on 16 vCPUs (AMD EPYC, Intel Xeon).", "first guesses at the step's saddles with the learned potential PET-MAD and D3(BJ), 5 runs (117 to 143 atoms): 335 to 568 s each on 16 vCPUs (AMD EPYC, Intel Xeon).", "relaxations with a learned potential, and not DFT, 6 runs (115 to 143 atoms): 32 to 47 s each on one shared H100.", "checks of the proposed structures with the learned potential PET-MAD and D3(BJ), 6 runs (117 to 143 atoms): 29 to 496 s each on 8 vCPUs (AMD EPYC, Intel Xeon).", "search for the step's paths with the learned potential PET-MAD and D3(BJ) (143 atoms): 4,361 s on 16 vCPUs (AMD EPYC).", "searches for saddles and their ends with a learned potential, and not DFT, 3 runs (143 atoms): 47 to 282 s each on one shared H100.", "single points of a molecule or a capped cluster in HSE06-D3(BJ), ωB97M-V, r²SCAN+rVV10, in a triple-zeta basis, in PySCF, 4 runs (12 to 25 atoms): 40 to 193 s each on 8 vCPUs (AMD EPYC, Intel Xeon).", "single points of a molecule or a capped cluster in HSE06-D3(BJ), ωB97M-V, r²SCAN+rVV10, in a triple-zeta basis, in PySCF, 3 runs (37 atoms): 253 to 390 s each on 16 vCPUs (AMD EPYC)."]}